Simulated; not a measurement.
{"formula": "C24H20N4", "space_group": "I-42m", "property": "effective masses", "method": {"name": "r²SCAN+rVV10 without spin–orbit coupling or phonons, as the bare bands' conductivity masses, averaged over each edge's carriers at 300 K", "program": "The DFT code and BoltzTraP2 26.3.1"}, "notes": ["A carrier's mass is the harmonic mean over directions.", "The distance to the next band is the least at one k-point, among the states within 0.1 eV of the edge.", "A density-of-states mass gives the effective density of states at 300 K, and can lie under the conductivity mass where a band isn't parabolic.", "Values are capped at 50 mₑ. A heavier mass is only rough, and the interpolation's noise can make it far too light.", "Coordinates of k are in the reciprocal axes of the conventional cell.", "The remaining notes are on the crystal's structure and ground state.", "In a crystal of molecules, the gap in r²SCAN+rVV10 was typically 35 to 45% narrower than by G₀W₀ in our tests."], "caution": "Some of these results are doubtful; see the notes after them.", "structure": {"cell": {"a": 7.122, "c": 17.276}, "sites": [["C", "8f", 0.2462, 0, 0], ["C", "8i", 0.0699, 0.0699, 0.3963], ["C", "8i", 0.0707, 0.0707, 0.1159], ["C", "8i", 0.071, 0.071, 0.2561], ["C", "8i", 0.1391, 0.1391, 0.3278], ["C", "8i", 0.1393, 0.1393, 0.1846], ["H", "8i", 0.1223, 0.1223, 0.4511], ["H", "8i", 0.2469, 0.2469, 0.1835], ["H", "8i", 0.2469, 0.2469, 0.3273], ["H", "16j", 0.0722, 0.336, 0.9582], ["N", "8i", 0.1408, 0.1408, 0.0439]], "relaxed_in": "r²SCAN+rVV10", "starting_structure": "a measured one from the Crystallography Open Database"}, "values": {"electron_mass_mₑ": 9.3, "electron_masses_by_direction_mₑ": {"in the ab plane": 8.3, "along c": 12}, "electron_density_of_states_mass_mₑ": 8.3, "effective_density_of_conduction_states_at_300_K_per_cm3": 6e+20, "conduction_bottom_at": "zone-boundary point k = (0.5, 0.5, 0)", "distance_to_the_next_conduction_band_eV": 0.0, "hole_mass_mₑ": 28, "hole_masses_by_direction_mₑ": {"in the ab plane": 19, "along c": "over 50"}, "hole_density_of_states_mass_mₑ": 17, "effective_density_of_valence_states_at_300_K_per_cm3": 1.7e+21, "valence_top_at": "zone-boundary point k = (0.5, 0, 0.5)", "distance_to_the_next_valence_band_eV": 0.34}, "ground_state": {"method": "r²SCAN+rVV10", "program": "dft", "energy_above_hull_meV_per_atom": 202, "magnetic_order": "none"}, "notes_on_the_results": {"notes": ["Holes, whose edge lies at the zone-boundary point k = (0.5, 0, 0.5): 19.1 mₑ in the ab plane and 1100 along c, with a harmonic mean of 28.3. Their density-of-states mass, with all bands and valleys, is 16.8 mₑ. At the edge's own wavevector, the next band lies 0.67 eV lower. Among the states within 0.1 eV of the edge, that vertical distance falls to about 0.34 eV.", "HSE06 puts the valence top near k = (0.5, 0, 0), so the holes' masses may differ from these."], "on_the_method": {"known_error": "We have no test on crystals of molecules or on bands as narrow as its electrons' and holes', whose masses depend strongly on the functional, and whose real carriers often hop as small polarons."}}, "run_times": {"this_property": ["r²SCAN+rVV10 single point with band energies, 6 runs (48 atoms, 32 k-points): from 8 s (bands at 1 k-point) to 97 s (bands at 320 k-points) on 16 vCPUs (AMD EPYC), summing to 3.6 min.", "BoltzTraP2, band interpolation and Boltzmann transport (48 atoms, 5 bands, 79 irreducible k-points): 6 s on 4 vCPUs (AMD EPYC).", "Together these used 59 vCPU-minutes."]}}